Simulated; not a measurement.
{"reaction": "[TiOCl₃(H₂O)₂]⁻ + H⁺ + e⁻ ⇌ [TiCl₃(OH)(H₂O)₂]⁻", "what": "Reduction of Ti(IV) with 3 × chloride, at a net charge of −1, to Ti(III), with a proton for each electron", "ligand": {"name": "chloride", "as_a_neutral_molecule": "HCl", "SMILES_without_its_movable_protons,_and_with_its_donors_numbered": "[Cl-:1]"}, "about": "An equilibrium in water at 25 °C and infinite dilution, of the sort that decides what wet etches, cleans and polishes dissolve and keep in solution. A complex here has one central atom, and is given in its lowest form found, with whatever number of bound waters that has. Ions and ligands are crossed to fill series, so many of these species would really precipitate, polymerise or react further, or form too slowly to be seen, and none of that is considered.", "series": ["Reduction of M(IV) with 3 × chloride, at a net charge of −1, to M(III), with a proton for each electron", "Reduction of Ti(IV) with 3 × L, at a net charge of −1, to Ti(III), with a proton for each electron", "Reduction of Ti(IV) with n × chloride, at a net charge of −1, to Ti(III), with a proton for each electron", "Reduction of Ti(IV) with 3 × chloride, at a net charge of q, to Ti(III), with a proton for each electron"], "method": {"solvent": "There are two models of the water, both inside a continuum. The fuller one gives each solute 12 explicit outer waters, beyond any that are bound to its centre. The other has no outer waters. The continuum has no hydrogen bonds, and hydrates small or highly charged ions too weakly, so without outer waters a reaction that neutralises charge is often too favourable by many powers of ten.", "structures": "The learned potential OrbMol-v2, with a cheap continuum and corrections from DFT, searched the number of bound waters, the donors, the protons' places, the shape and the conformation. The lowest forms were then relaxed in B3LYP-D4 by PySCF, in C-PCM water with SMD's radii, with def2-SVP on H to F, def2-TZVP on heavier atoms (less the main groups' f functions), and diffuse functions on N, chalcogens and halogens. They were ranked by their free energy in ωB97M-V, the main method, less 8 kJ/mol for each bound water, which is our estimate of its gain from outer waters. The lowest was given outer waters, as were any close second and any likely form with one or two more bound waters, which may last only among outer ones. The lowest of those was then taken, by that method and the potential's vibrations, or by DFT's own where those were in doubt. It's used in every method. The model with no outer waters uses the form from which that cluster was begun, which needn't be its own lowest. Except under its clusters, a species is described below as it is with no outer waters.", "outer_waters": "The learned potential searched about 250 arrangements of the outer waters on that form, and B3LYP-D4 relaxed the whole of the likeliest cluster in which the solute keeps its protons and ligands. Its vibrations are from one-sided differences of DFT's forces, less the potential's estimate of their anharmonic error. A solute X has the chemical potential of X(H₂O)₁₂, less that of (H₂O)₁₂ at a twelfth of the liquid's concentration. One minimum so stands for the liquid's many arrangements. Bound waters may come off as it relaxes, which leaves more than 12 outer ones, and those further ones are subtracted at water's own chemical potential. The solute's conformation isn't searched again among the waters, so it may keep an inner hydrogen bond that they would really open. A free ligand, or an ion with only water's ligands, usually has the mean of two or three independent searches. Any CCSD(T) value with outer waters is ωB97M-V's, plus what CCSD(T) changes in the reaction without them, in which each proton is for this counted as H₃O⁺ less H₂O. There is none if a species has another form among the waters.", "free_energies": "All methods share the terms for nuclear motion: a rigid rotor with B3LYP-D4's unscaled harmonic vibrations, from differences of its forces, with Grimme's free-rotor entropy for modes under about 100 cm⁻¹. Small imaginary wavenumbers, which waters' nearly free turns often give, count as real. The terms include the spin's multiplicity and the symmetry number, which for a complex and its clusters is that of its donors on the nearest ideal polyhedron, halved if it's chiral and its ligand isn't. A linear complex has the whole molecule's, if that is larger. Other forms, conformers and orbital degeneracy aren't counted. Solutes are at 1 mol/L, and water is the pure liquid.", "stand_ins": "So it searched again, with a closed-shell element standing in for the centre, for the forms and outer waters of [TiOCl₃(H₂O)₂]⁻, and for the forms and outer waters of [TiCl₃(OH)(H₂O)₂]⁻. DFT relaxed both results with the real element, and the second was taken if it was clearly lower or a new form.", "energies": "Final energies are single points by PySCF, in the def2-TZVPD basis with density fitting, in SMD's continuum of water at 25 °C, with SMD18's radii for Br and I and at least 2 Å for each metal. Elements past Kr have def2's scalar-relativistic core potentials, and there is no other relativity, no spin–orbit coupling and no counterpoise correction. The second continuum is C-PCM, with 1.2 times the van der Waals radii (1.32 Å for H, and at least 2.4 Å for metals) and no surface tensions. The values in a vacuum are on the same structures. There most ions with two or more negative charges don't bind their last electrons, which only the basis holds in. Open shells are unrestricted. Several fillings of the centre's open shell were tried where its levels lie close.", "water": "With outer waters, a water molecule's chemical potential is the step from (H₂O)₁₂ to (H₂O)₁₃, by the means of about 16 searches of each. Without them, it's that of one molecule in the continuum, at 55.34 mol/L.", "electrons": "The electron is at the standard hydrogen electrode, with H₂ gas at 1 bar calculated in the same method.", "properties": "Charges, spins and Wiberg's bond orders are of ωB97M-V's orbitals in SMD, in intrinsic atomic orbitals that are built on the free atoms' Hartree–Fock orbitals. The frontier levels are that calculation's too, where the lowest empty one is often a diffuse state, and the dipole is about the centre of mass.", "tests": "Of 464 species that were searched again with twice the starts, 13 came out over 14 kJ/mol lower with outer waters, which is 2.5 powers of ten in a constant, and 13 as much higher. The largest fall was 25 kJ/mol. Of 925 searches of outer waters on ions that had several, 1 ended over 25 kJ/mol above their middle one, or the lower of two. Such a stray is left out, but wouldn't be noticed in a complex with a ligand, which nearly always has only one. In 189 reactions with no outer waters, ωB97M-V/def2-QZVPPD was 2.9 kJ/mol from the main method on average (4.2% of their free energies' mean size). In 189 reactions with no outer waters, ωB97M-V by Psi4 was 0.9 kJ/mol from the main method on average (1.3% of their free energies' mean size).", "runs": "The runs below include those on rival forms, whose warnings needn't apply to the forms that are used."}, "results": [{"model": "with 12 outer waters", "equation": "[TiOCl₃(H₂O)₂]⁻ + H⁺ + e⁻ ⇌ [TiCl₃(OH)(H₂O)₂]⁻", "known_error": "Against 76 potentials that were measured, or follow from measured constants, ωB97M-V's values with 12 outer waters were 0.20 V off on average (34% of their mean size), with a mean error of +0.12. The other methods' average misses were: PBE0-D3(BJ) 0.19, r²SCAN-D4 0.31, CCSD(T) 0.08 (on 12). Between like-charged cases that differ only in the ion or the ligand, the 104 changes were off by 35% of their measured mean size, and 96% of the 83 of 0.2 V or more had the right sign. Within one oxidation state, the 46 changes were off by 14% of their measured mean size, and 100% of the 35 of 0.2 V or more had the right sign. The check of ωB97M-V, whose marks were 0.3 V, 50% and 85%, was passed. For the 6 with this case's charges, the mean error was +0.17, with a standard deviation of 0.39. For the 6 with this ligand, the mean error was +0.02, with a standard deviation of 0.19. Too few have this ion to give an error for those.", "scatter": "Independent searches of one solute's outer waters scatter by about 6 kJ/mol, which here is a standard deviation of about 0.08 in the value.", "standard potential against the hydrogen electrode, in V": {"ωB97M-V": 0.35, "PBE0-D3(BJ)": 0.14, "r²SCAN-D4": -0.32}, "agreement": "The 3 methods differ in sign, and span 0.67, or 191% of ωB97M-V's value. They share the structures and the model of the water, whose errors aren't in that spread."}, {"model": "with no outer waters", "equation": "[TiOCl₃(H₂O)₂]⁻ + H⁺ + e⁻ ⇌ [TiCl₃(OH)(H₂O)₂]⁻", "known_error": "Against 76 potentials that were measured, or follow from measured constants, ωB97M-V's values with no outer waters were 0.47 V off on average (83% of their mean size), with a mean error of +0.43. The other methods' average misses were: PBE0-D3(BJ) 0.36, r²SCAN-D4 0.27, LC-ωPBE-D3(BJ) 0.44, CCSD(T) 0.29 (on 12). Between like-charged cases that differ only in the ion or the ligand, the 104 changes were off by 29% of their measured mean size, and 99% of the 83 of 0.2 V or more had the right sign. Within one oxidation state, the 46 changes were off by 18% of their measured mean size, and 100% of the 35 of 0.2 V or more had the right sign. The check of ωB97M-V, whose marks were 0.3 V, 50% and 85%, was missed. For the 6 with this case's charges, the mean error was +0.29, with a standard deviation of 0.45. For the 6 with this ligand, the mean error was +0.51, with a standard deviation of 0.38. Too few have this ion to give an error for those.", "standard potential against the hydrogen electrode, in V": {"ωB97M-V": 0.14, "PBE0-D3(BJ)": -0.03, "r²SCAN-D4": -0.49, "LC-ωPBE-D3(BJ)": 0.17}, "agreement": "The 4 methods differ in sign, and span 0.66, or 471% of ωB97M-V's value. They share the structures and the model of the water, whose errors aren't in that spread.", "in_another_continuum": {"ωB97M-V in C-PCM": 0.24}}], "change_per_unit_of_pH_V": -0.059, "free_energy's_parts_kJ_per_mol, with H₂ as the reductant": {"ωB97M-V energy in a vacuum": -12.4, "ωB97M-V SMD solvation": -21.5, "B3LYP-D4 nuclear motion, with spin and symmetry": 20.1, "total with no outer waters": -13.8, "ωB97M-V change to the model with outer waters": -20.0, "total with 12 outer waters": -33.8}, "species": [{"species": "[TiOCl₃(H₂O)₂]⁻", "spin": "singlet", "coordination_number": 6, "shape": "distorted octahedral", "opposite_each_other": ["Cl and Cl", "Cl and H₂O", "H₂O and O"], "bonds_to_the_centre": [{"donor": "Cl", "B3LYP-D4_lengths_Å": [2.355, 2.401, 2.405], "ωB97M-V_bond_orders": [0.7, 0.61, 0.6]}, {"donor": "O", "B3LYP-D4_lengths_Å": [1.637], "ωB97M-V_bond_orders": [1.97]}, {"donor": "H₂O", "B3LYP-D4_lengths_Å": [2.228, 2.569], "ωB97M-V_bond_orders": [0.26, 0.12]}], "ωB97M-V_charges_e": {"Ti": 1.14, "Cl, on average": -0.57, "O": -0.63, "H₂O, on average": 0.1}, "most_positive_proton": {"on": "O", "ωB97M-V_charge_e": 0.43, "B3LYP-D4_bond_length_Å": 0.972}, "ωB97M-V_levels_eV": {"highest filled": -9.823, "lowest empty": 0.226}, "ωB97M-V_dipole_D": 10.29, "ωB97M-V_SMD_solvation_energy_kJ_per_mol": -269.1, "B3LYP-D4_zero_point_energy_kJ_per_mol": 144.8, "symmetry_number": 1, "searched": {"relaxations by the learned potential": 704, "constitutions ranked by DFT": 29, "forms that DFT began to relax": 16}, "other_forms": [{"form": "[TiOCl₃(H₂O)]⁻", "spin": "singlet", "shape": "square pyramidal", "donors": {"Cl": 3, "O": 1, "H₂O": 1}, "free_energy_above_it_with_no_outer_waters_kJ_per_mol": {"ωB97M-V": -2.1, "PBE0-D3(BJ)": -7.6, "r²SCAN-D4": -3.4, "LC-ωPBE-D3(BJ)": -5.7}}, {"form": "[TiOCl₃]⁻", "spin": "singlet", "shape": "tetrahedral", "donors": {"Cl": 3, "O": 1}, "free_energy_above_it_with_no_outer_waters_kJ_per_mol": {"ωB97M-V": 6.7, "PBE0-D3(BJ)": -5.2, "r²SCAN-D4": 2.1, "LC-ωPBE-D3(BJ)": 0.0}}], "B3LYP-D4_harmonic_wavenumbers_cm⁻¹": "83 98 105 116 120 142 156 169 172 192 224 241 242 309 316 344 423 437 479 592 964 1558 1574 3734 3761 3811 3840", "B3LYP-D4_atoms_Å": "Ti 0.000 0.000 0.000; Cl 0.934 -0.116 2.209; Cl 1.577 -1.446 -0.984; Cl -1.712 -0.379 -1.646; O 0.552 1.465 -0.480; O -1.076 -2.165 0.868; O -1.752 0.753 1.152; H -1.361 -2.695 0.107; H -0.412 -2.712 1.316; H -1.729 0.533 2.098; H -2.612 0.441 0.823", "forms_compared_with_outer_waters": {"about": "Each is from its own search, and as DFT left it. Their free energies are by ωB97M-V and the learned potential's vibrations, and are unsure by about 10 kJ/mol. ", "forms": [{"form": "[TiOCl₃(H₂O)₂]⁻", "spin": "singlet", "shape": "octahedral", "donors": {"Cl": 3, "O": 1, "H₂O": 2}, "free_energy_kJ_per_mol": 0}, {"form": "[TiOCl₃(H₂O)]⁻", "spin": "singlet", "shape": "square pyramidal", "donors": {"Cl": 3, "O": 1, "H₂O": 1}, "free_energy_kJ_per_mol": 13}]}, "its_clusters_with_outer_waters": [{"hydrogen_bonds_given_to_the_outer_waters": 4, "hydrogen_bonds_taken_from_them": 9, "ωB97M-V_charge_on_them_e": -0.06, "B3LYP-D4_bonds_to_the_centre_Å": {"Cl": [2.389, 2.413, 2.447], "O": [1.647], "H₂O": [2.099, 2.611]}, "ωB97M-V_chemical_potential_less_that_with_no_outer_waters_kJ_per_mol": 0.7}], "the_first_cluster's_B3LYP-D4_atoms_Å": "Ti 0.000 0.000 0.000; Cl 1.509 -0.931 1.686; Cl 1.252 -1.094 -1.716; Cl -1.906 0.283 -1.452; O 0.646 1.514 -0.057; O -1.080 -2.353 0.334; O -1.329 0.439 1.564; H -1.604 -2.707 -0.426; H -0.360 -3.010 0.470; H -0.925 0.879 2.380; H -1.880 -0.318 1.919; O 0.261 5.051 2.111; H -0.069 4.806 1.212; H 0.573 5.965 2.044; O -0.695 3.911 -0.182; H -0.174 3.074 -0.240; H -0.711 4.281 -1.077; O -4.748 2.055 -0.731; H -4.190 1.403 -1.185; H -4.150 2.395 -0.025; O 1.120 -3.994 0.856; H 1.568 -3.164 1.112; H 1.567 -4.272 0.041; O -1.212 -1.906 -3.715; H -1.608 -1.108 -3.313; H -0.311 -1.891 -3.343; O -2.482 -3.440 -1.773; H -2.282 -4.385 -1.852; H -2.042 -3.017 -2.547; O 1.771 2.695 2.299; H 1.379 3.595 2.264; H 1.489 2.281 1.457; O -1.858 3.888 3.563; H -2.341 3.556 2.772; H -1.138 4.430 3.172; O -0.328 1.597 3.702; H 0.513 1.949 3.314; H -0.905 2.396 3.789; O -2.859 2.817 1.162; H -2.454 1.931 1.275; H -2.192 3.291 0.613; O -0.354 -1.159 4.382; H -0.427 -0.182 4.348; H 0.302 -1.339 3.682; O -2.478 -1.730 2.592; H -2.020 -2.177 1.841; H -1.808 -1.690 3.312"}, {"species": "[TiCl₃(OH)(H₂O)₂]⁻", "spin": "doublet", "spins_tried": ["doublet"], "ωB97M-V_⟨S²⟩": 0.752, "coordination_number": 6, "shape": "octahedral", "opposite_each_other": ["Cl and Cl", "Cl and H₂O", "H₂O and OH"], "bonds_to_the_centre": [{"donor": "Cl", "B3LYP-D4_lengths_Å": [2.438, 2.479, 2.482], "ωB97M-V_bond_orders": [0.57, 0.49, 0.49]}, {"donor": "OH", "B3LYP-D4_lengths_Å": [1.858], "ωB97M-V_bond_orders": [0.94]}, {"donor": "H₂O", "B3LYP-D4_lengths_Å": [2.191, 2.255], "ωB97M-V_bond_orders": [0.28, 0.24]}], "ωB97M-V_charges_e": {"Ti": 1.16, "Cl, on average": -0.67, "H₂O, on average": 0.14, "OH": -0.43}, "ωB97M-V_spin_on_the_centre": 0.97, "most_positive_proton": {"on": "O", "ωB97M-V_charge_e": 0.428, "B3LYP-D4_bond_length_Å": 0.971}, "ωB97M-V_levels_eV": {"highest filled": -7.769, "lowest empty": 0.577}, "ωB97M-V_dipole_D": 11.33, "ωB97M-V_SMD_solvation_energy_kJ_per_mol": -290.5, "B3LYP-D4_zero_point_energy_kJ_per_mol": 167.4, "symmetry_number": 1, "searched": {"relaxations by the learned potential": 352, "constitutions ranked by DFT": 13, "forms that DFT began to relax": 18}, "other_forms": [{"form": "[TiCl₃(OH)(H₂O)]⁻", "spin": "doublet", "shape": "trigonal bipyramidal", "donors": {"Cl": 3, "H₂O": 1, "OH": 1}, "free_energy_above_it_with_no_outer_waters_kJ_per_mol": {"ωB97M-V": 14.0, "PBE0-D3(BJ)": 5.9, "r²SCAN-D4": 8.8, "LC-ωPBE-D3(BJ)": 9.7}}], "B3LYP-D4_harmonic_wavenumbers_cm⁻¹": "71 84 89 112 123 134 138 162 185 196 200 206 225 237 268 269 290 379 411 440 551 575 624 1550 1555 3731 3741 3811 3812 3822", "B3LYP-D4_atoms_Å": "Ti 0.000 0.000 0.000; Cl -2.129 0.232 -1.249; Cl -1.070 -0.035 2.191; Cl 2.242 0.592 0.885; O -0.162 2.249 -0.024; O 0.931 0.340 -1.953; O 0.238 -1.835 -0.168; H 0.674 -2.260 -0.922; H -1.065 2.603 0.007; H 0.367 0.744 -2.634; H 0.333 2.697 0.681; H 1.760 0.847 -1.944", "its_clusters_with_outer_waters": [{"hydrogen_bonds_given_to_the_outer_waters": 5, "hydrogen_bonds_taken_from_them": 9, "ωB97M-V_charge_on_them_e": -0.07, "B3LYP-D4_bonds_to_the_centre_Å": {"Cl": [2.49, 2.505, 2.549], "OH": [1.853], "H₂O": [2.141, 2.192]}, "ωB97M-V_chemical_potential_less_that_with_no_outer_waters_kJ_per_mol": -19.3}], "the_first_cluster's_B3LYP-D4_atoms_Å": "Ti 0.000 0.000 0.000; Cl -2.032 -0.502 -1.454; Cl -1.254 -0.384 2.135; Cl 1.967 0.935 1.208; O -0.769 1.998 0.006; O 0.913 0.661 -1.880; O 0.654 -1.722 -0.198; H 0.423 -2.325 -0.941; H -1.717 2.200 0.226; H 0.270 1.154 -2.434; H -0.260 2.662 0.523; H 1.685 1.291 -1.779; O -1.798 2.685 3.054; H -2.391 2.878 2.297; H -1.577 1.740 2.916; O 0.369 3.801 1.814; H 1.130 3.208 1.937; H -0.349 3.443 2.398; O 1.706 -1.402 -3.606; H 1.555 -1.080 -4.507; H 1.469 -0.645 -3.022; O -3.266 2.797 0.642; H -3.311 3.271 -0.221; H -3.780 1.962 0.575; O -4.190 0.173 0.796; H -3.472 -0.016 1.433; H -3.787 -0.119 -0.046; O 0.753 4.159 -2.412; H 0.337 4.660 -1.674; H 0.090 3.480 -2.640; O -0.172 -3.085 -2.501; H 0.478 -2.550 -3.019; H -0.967 -2.524 -2.472; O -2.716 4.207 -1.672; H -1.993 4.671 -1.197; H -2.252 3.537 -2.215; O -0.530 5.380 -0.283; H -0.176 4.907 0.505; H -0.428 6.325 -0.098; O -1.249 2.105 -3.094; H -1.737 1.354 -2.691; H -1.400 2.023 -4.049; O 2.768 2.538 -1.545; H 2.750 2.475 -0.574; H 2.096 3.229 -1.783; O 3.256 -2.158 0.586; H 3.452 -1.279 0.947; H 2.318 -2.064 0.289"}], "run_times": ["a search by a learned potential (OrbMol-v2, with a cheap continuum), with single points by B3LYP-D4 in C-PCM water in PySCF, 2 runs (3 to 17 atoms): 18 to 229 s each on 8 vCPUs (AMD EPYC).", "relaxation of the likeliest forms by B3LYP-D4 in C-PCM water, in PySCF, 5 runs (8 to 15 atoms): 44 to 787 s each on 8 vCPUs (AMD EPYC).", "a search by a learned potential (OrbMol-v2, with a cheap continuum), with single points and forces by B3LYP-D4 in C-PCM water in PySCF, 2 runs (14 to 15 atoms): 199 to 211 s each on 8 vCPUs (AMD EPYC, Intel Xeon).", "a search by a learned potential (OrbMol-v2, with a cheap continuum and a closed-shell stand-in for the centre), with single points by B3LYP-D4 in C-PCM water in PySCF (8 atoms): 95 s on 8 vCPUs (Intel Xeon).", "a search by a learned potential (OrbMol-v2, with a cheap continuum and a closed-shell stand-in for the centre), with single points and forces by B3LYP-D4 in C-PCM water in PySCF, 2 runs (12 to 14 atoms): 171 to 245 s each on 8 vCPUs (AMD EPYC, Intel Xeon).", "relaxation of the likeliest forms by B3LYP-D4 in C-PCM water, in PySCF (3 atoms): 17 s on 4 vCPUs (AMD EPYC).", "vibrations by B3LYP-D4 in C-PCM water, in PySCF, 4 runs (2 to 8 atoms): 5 to 210 s each on 4 vCPUs (AMD EPYC).", "def2-TZVPD single points in PySCF, in four functionals in SMD water, and in ωB97M-V also in C-PCM and a vacuum, 13 runs (2 to 12 atoms): 5 to 376 s each on 4 vCPUs (AMD EPYC, Intel Xeon).", "vibrations by B3LYP-D4 in C-PCM water, in PySCF, 3 runs (9 to 12 atoms): 141 to 267 s each on 16 vCPUs (AMD EPYC, Intel Xeon).", "a search for forms with more bound waters by a learned potential (OrbMol-v2, with a cheap continuum), with single points by B3LYP-D4 in C-PCM water in PySCF (14 atoms): 38 s on 8 vCPUs (AMD EPYC).", "a search of outer waters by a learned potential (OrbMol-v2, with a cheap continuum), 3 runs (44 to 48 atoms): 483 to 966 s each on 32 vCPUs (AMD EPYC, Intel Xeon).", "relaxation with outer waters by B3LYP-D4 in C-PCM water, in PySCF, 6 runs (44 to 48 atoms): 519 to 1,855 s each on 16 vCPUs (AMD EPYC, Intel Xeon).", "a search of outer waters by a learned potential (OrbMol-v2, with a cheap continuum), with a closed-shell stand-in for the centre, 3 runs (44 to 48 atoms): 656 to 1,318 s each on 32 vCPUs (AMD EPYC, Intel Xeon).", "def2-TZVPD single points in PySCF, in three functionals in SMD water, 3 runs (44 to 48 atoms): 1,141 to 1,571 s each on 16 vCPUs (AMD EPYC, Intel Xeon).", "vibrations with outer waters by B3LYP-D4 in C-PCM water, in PySCF, 5 runs (47 to 48 atoms): 1,457 to 1,853 s each on 32 vCPUs (AMD EPYC, Intel Xeon).", "relaxation by B3LYP-D4 in C-PCM water, in PySCF (2 atoms): 17 s on 4 vCPUs (AMD EPYC)."]}